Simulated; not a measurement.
{"formula": "Ti3AlC2", "space_group": "P6_3/mmc", "property": "the elastic constants, and the bulk, shear and Young's moduli", "method": {"name": "small strains, starting from the crystal as relaxed in PBEsol", "program": "our DFT code", "run_in": "PBEsol", "as_run": ["Our DFT code strained the relaxed crystal, in PBEsol."], "in_general": "The cell is strained slightly along each independent direction, its atoms are relaxed, and the elastic constants are read from the stresses, in the ground state's own method and magnetic order. The moduli are Hill's means for a dense polycrystal at 0 K. They say how a perfect crystal gives at first, and nothing of when it yields or breaks. Our DFT code, VASP or ABINIT gives the forces and stresses, and our own scripts fit the constants to them. Outside our DFT code they also relax the atoms, and they correct VASP's stress for its cutoff."}, "notes": ["Our DFT code strained the relaxed crystal, in PBEsol."], "values": {"bulk_modulus_in_GPa": 168, "shear_modulus_in_GPa": 135, "Young's_modulus_in_GPa": 319}, "structure": {"cell": {"a": 3.05, "c": 18.502}, "sites": [["Ti", "2a", 0, 0, 0], ["Ti", "4f", "1/3", "2/3", 0.1269], ["Al", "2b", 0, 0, 0.25], ["C", "4f", "1/3", "2/3", 0.5692]], "relaxed_in": "PBEsol", "starting_structure": "a calculated one from the Materials Project"}, "notes_on_the_results": {"notes": ["Elastic constants in GPa (atoms relaxed under strains of about 2%, x along a and y in the plane of a and b): C₁₁ = 375, C₁₂ = 81.5, C₁₃ = 74.6, C₃₃ = 310, C₄₄ = 126.", "A polycrystal, by Hill's mean: bulk modulus 168 GPa, shear modulus 135 GPa, Young's modulus 319 GPa, Poisson's ratio 0.18."]}, "run_times": {"this_calculation": ["Our DFT code, PBEsol relaxation in a fixed cell for the elastic constants, 4 runs (12 atoms, 1,936 k-points): from 18 s (4 steps) to 70 s (5 steps) on 16 vCPUs, summing to 2.9 min."]}}